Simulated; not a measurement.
{"formula": "CaAlTaO5", "space_group": "C2/c", "property": "Raman spectrum", "method": {"name": "harmonic modes at Γ, from force constants, Born charges and Raman tensors by perturbation theory in r²SCAN, with Placzek's formula for a powder's areas at 532 nm and 300 K, off resonance", "program": "The DFT code, with our own scripts for the modes, their symmetries and their areas", "known_error": "In our tests on 40 insulators, half of 110 measured Raman lines were met within 1.4%, and nine in ten within 7%; the line of largest area was the one that is measured strongest in 8 of 10 crystals (whose spectra we took from memory), and no efficiency was set against a measured one."}, "notes": ["Strongest means of largest area. Widths aren't calculated, and a narrow line may stand taller.", "Only a few kinds of bond are examined in naming a mode's motion, so it may also stretch others.", "Wavevectors q are in the reciprocal axes of the conventional cell. After ≡ comes the shortest equivalent one.", "The values leave out spin–orbit coupling.", "The remaining notes are on the crystal's structure and ground state.", "In a wide-gap oxide of Ti, V, Nb, Ta, Mo or W, the gap in r²SCAN is typically 0 to 15% below the measured edge of absorption, by our tests."], "caution": "Some of these results are doubtful; see the notes after them.", "values": {"lines_allowed_by_symmetry": 21, "strongest_line_cm-1": 443, "strongest_line_percent_of_area": 17, "strongest_line_efficiency_1e-9_per_cm_per_sr": 48, "total_efficiency_1e-9_per_cm_per_sr": 280, "lines": [{"frequency_cm-1": 44, "symmetry": "Bg", "area_percent_of_strongest": null, "kinetic_energy_and_motion": "Ca 72%, O 26%"}, {"frequency_cm-1": 135, "symmetry": "Bg", "area_percent_of_strongest": 35, "kinetic_energy_and_motion": "O 63%, Ca 26%"}, {"frequency_cm-1": 158, "symmetry": "Ag", "area_percent_of_strongest": 27, "kinetic_energy_and_motion": "O 63%, Ca 26%"}, {"frequency_cm-1": 171, "symmetry": "Bg", "area_percent_of_strongest": 22, "kinetic_energy_and_motion": "O 84%"}, {"frequency_cm-1": 219, "symmetry": "Bg", "area_percent_of_strongest": 4, "kinetic_energy_and_motion": "Ca 91%"}, {"frequency_cm-1": 265, "symmetry": "Ag", "area_percent_of_strongest": 9, "kinetic_energy_and_motion": "Ca 61%, O 34%"}, {"frequency_cm-1": 280, "symmetry": "Bg", "area_percent_of_strongest": 27, "kinetic_energy_and_motion": "O 68%, Al 31%"}, {"frequency_cm-1": 287, "symmetry": "Ag", "area_percent_of_strongest": 17, "kinetic_energy_and_motion": "O 77%"}, {"frequency_cm-1": 352, "symmetry": "Ag", "area_percent_of_strongest": 91, "kinetic_energy_and_motion": "O 99%"}, {"frequency_cm-1": 360, "symmetry": "Bg", "area_percent_of_strongest": 2, "kinetic_energy_and_motion": "O 77%, Al 23%"}, {"frequency_cm-1": 394, "symmetry": "Bg", "area_percent_of_strongest": 32, "kinetic_energy_and_motion": "O 85%"}, {"frequency_cm-1": 443, "symmetry": "Ag", "area_percent_of_strongest": 100, "kinetic_energy_and_motion": "O 97%"}, {"frequency_cm-1": 514, "symmetry": "Ag", "area_percent_of_strongest": 7, "kinetic_energy_and_motion": "O 73%, Al 26%"}, {"frequency_cm-1": 516, "symmetry": "Bg", "area_percent_of_strongest": 8, "kinetic_energy_and_motion": "O 66%, Al 33%"}, {"frequency_cm-1": 534, "symmetry": "Ag", "area_percent_of_strongest": 77, "kinetic_energy_and_motion": "O 86%"}, {"frequency_cm-1": 558, "symmetry": "Bg", "area_percent_of_strongest": 5, "kinetic_energy_and_motion": "O 72%, Al 26%"}, {"frequency_cm-1": 729, "symmetry": "Bg", "area_percent_of_strongest": 28, "kinetic_energy_and_motion": "O 80%, Al 20%; stretches Al–O"}, {"frequency_cm-1": 750, "symmetry": "Bg", "area_percent_of_strongest": 9, "kinetic_energy_and_motion": "O 81%, Al 19%; stretches Al–O"}, {"frequency_cm-1": 765, "symmetry": "Ag", "area_percent_of_strongest": 24, "kinetic_energy_and_motion": "O 73%, Al 27%; stretches Al–O"}, {"frequency_cm-1": 877, "symmetry": "Ag", "area_percent_of_strongest": 51, "kinetic_energy_and_motion": "O 98%; stretches Al–O"}, {"frequency_cm-1": 945, "symmetry": "Bg", "area_percent_of_strongest": "<1", "kinetic_energy_and_motion": "O 90%"}], "optical_modes_by_where_symmetry_allows_them": {"Raman": "9Ag + 12Bg", "infrared": "11Au + 13Bu"}, "mean_electronic_permittivity": 3.66}, "structure": {"cell": {"a": 6.719, "b": 8.939, "c": 7.368, "beta": 114.4}, "sites": [["Ca", "4e", 0, 0.3325, 0.25], ["Al", "4e", 0, 0.6835, 0.25], ["Ta", "4a", 0, 0, 0], ["O", "4e", 0, 0.0744, 0.25], ["O", "8f", 0.1037, 0.2038, 0.6128], ["O", "8f", 0.1913, 0.4419, 0.9127]], "relaxed_in": "r²SCAN", "starting_structure": "a calculated one from the Materials Project"}, "ground_state": {"method": "r²SCAN", "program": "dft", "energy_above_hull_meV_per_atom": 7, "magnetic_order": "none"}, "notes_on_the_results": {"notes": ["Its lines under 50 cm⁻¹ aren't counted among the strongest, in the shares or in the efficiencies. They lie close to the laser's own line, and their areas go nearly as the inverse square of an unsure frequency. As calculated, and in percent of the strongest line above 50 cm⁻¹, the area is 170 at 44 cm⁻¹.", "The line at 352 cm⁻¹ is 91% as strong as the strongest, so a small error could make them change places.", "In the vibration at 443 cm⁻¹, with the largest move of an atom taken as 0.1 Å, the first-order changes of length include 0.00 to +0.02 Å for Al–O (1.75 to 1.76 Å long), −0.03 to +0.04 Å for Ta–O (1.96 to 2.00 Å long, and changing most at 2.00) and −0.06 to +0.11 Å for Ca–O (2.31 to 2.72 Å long, and changing most at 2.31).", "For the three strongest lines above 50 cm⁻¹, the sites with at least 15% of the kinetic energy are: O1 (48%) and O2 (38%) in the Ag line at 443 cm⁻¹; O3 (70%) and O2 (26%) in the Ag line at 352 cm⁻¹; O2 (35%), O1 (26%) and O3 (25%) in the Ag line at 534 cm⁻¹. An element's sites are numbered in the structure's order.", "Its harmonic spectrum, by frozen waves, has a mode of 15i cm⁻¹ at the zone-boundary point q = (1, 0, 0) ≡ (0, 1, 0), so the crystal may distort at 0 K, and all of this is for the undistorted structure."]}, "run_times": {"this_property": ["r²SCAN DFPT Γ-point phonons, permittivity and Born charges with their ground state (16 atoms, 48 k-points, further k-points of its own for the field's response): 32 s on 16 vCPUs (AMD EPYC).", "r²SCAN DFPT Raman tensors and χ⁽²⁾ with their ground state (16 atoms, 3×3×3 k-mesh, 100-point k-mesh for the density and further k-points of its own for the field's response): 64 s on 16 vCPUs (AMD EPYC).", "Together these used 26 vCPU-minutes."]}}